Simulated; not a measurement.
{"formula": "CaAu3Ga", "space_group": "Pa-3", "property": "dilute substitutional solute", "of": {"solute": "Te"}, "method": {"name": "r²SCAN supercell, relaxed in a fixed cell and corrected for its strain", "program": "dft", "known_error": "In pure non-magnetic metals, plain r²SCAN missed 22 measured heats of solution by 0.13 eV on average and up to 0.5, 32 changes of volume by 0.6 Å³ and up to 3.8, with transition metals' the worst, and 18 bindings with a vacancy by 0.07 eV and up to 0.2, and all three heats at saturation were 0.3 to 0.7 eV too high; no compound was checked."}, "notes": ["One atom of Te took the place of one of Au or Ga or Ca in a supercell of 80 atoms that repeats every 13.0 Å, and the atoms were relaxed in the fixed cell. Each of three unlike sites was calculated.", "The values leave out spin–orbit coupling."], "structure": {"cell": {"a": 9.196}, "sites": [["Ca", "8c", 0.1103, 0.1103, 0.1103], ["Au", "24d", 0.0711, 0.737, 0.1327], ["Ga", "8c", 0.384, 0.384, 0.384]], "relaxed_in": "r²SCAN", "starting_structure": "a measured one from the Crystallography Open Database"}, "values": {"replaces": "Au", "heat_of_solution_from_its_element_eV": 0.17, "chemical_potential_of_the_replaced_atom_for_that_heat_from_its_element_eV": -0.34, "heat_of_solution_at_saturation_eV": 1.79, "change_of_volume_Å3_per_solute_atom": 14.7}, "ground_state": {"method": "r²SCAN", "program": "dft", "energy_above_hull_meV_per_atom": 0, "magnetic_order": "none"}, "notes_on_the_results": {"notes": ["Its heat of solution on Au is 0.17 eV, counted from trigonal Te (space group P3_121). That is for the growth of the host that favours the solute most, with a chemical potential, counted from the element at 0 K, of −0.34 eV for Au, in equilibrium with solid CaAu₂Ga from OQMD. The heat would be 0.50 eV on Ga and 0.55 eV on Ca, in the growth that favours each. So those differences needn't be site preferences. The Te prefers the site of Au to that of Ga by 0.49 eV where the host is grown poorest in Au, the site of Au to that of Ga by 0.18 eV where it is poorest in Ga, and the site of Au to that of Ca by 0.08 eV where it is poorest in Ca. At saturation the heat on Au is 1.79 eV, with chemical potentials, counted from the elements at 0 K, of −1.36 eV for Te and −0.07 eV for Au, in equilibrium with solid Ca₂Au₉Ga₃ from Alexandria, solid CaTe from the Materials Project and solid AuGa from the Materials Project. That heat depends on how stable solid Ca₂Au₉Ga₃ really is, for which only a predicted structure was used. The higher the heat at saturation, the less dissolves.", "With the Te on Au, relaxing moves the nearest atoms: 2 Ga by 0.14 to 0.93 Å outwards; 4 Au by 0.13 to 0.26 Å outwards. The Te ends 0.26 Å off the site, and as nearest neighbours has 2 Ga at 2.79 to 3.54 Å, 6 Au at 2.94 to 3.50 Å and 4 Ca at 3.15 to 3.21 Å. By the cell's stress and the host's bulk modulus, each atom of Te would swell the crystal by 14.7 Å³, or 76% of a mean atom's volume. For the fixed cell's strain, 0.03 eV has been taken off its energy there. For a large misfit, larger cells changed the heats by up to 0.2 eV in our three tests, and may change them by more. The solute is set against the supercell relaxed without it, which lies 0.04 eV above the undistorted crystal. This state has no moments, and no run started with one on the solute.", "On Ga the Te would change the volume by +12.5 Å³, and has 6 Au at 2.79 to 2.89 Å and 3 Ca at 3.31 Å. On Ca it would change the volume by +2.8 Å³, and has 12 Au at 2.90 to 3.85 Å, 3 Ga at 3.37 Å and 1 Ca at 3.65 Å.", "No site between the atoms was calculated. Each cell was relaxed again after the Te had been pushed 0.3 Å off its place, so that no symmetry could hold it. That gained no more than 0.02 eV. A lower form may still have been missed. Zero-point motion and the entropy of vibrations are left out."]}, "run_times": {"this_property": ["Choice of a supercell: 1 s on 16 vCPUs (AMD EPYC).", "r²SCAN single point, 9 runs: from 27 s (40 atoms, 250 k-points) to 16 min (80 atoms, 5×5×5 k-mesh) on 16 vCPUs, summing to 66 min.", "r²SCAN relaxation in a fixed cell, 9 runs (80 atoms, 2×2×2 k-mesh): from 29 s (4 steps) to 2.7 min (6 steps) on 16 vCPUs, summing to 11 min.", "Together these used 20 vCPU-hours.", "Its runs, timed or not, include those on the perfect crystal, but not any shared ones behind its elements' energies and its competing phases."]}}